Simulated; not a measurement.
{"material": "amorphous Dy₀.₇Al₀.₃O₁.₅ on 4H-SiC", "family": "amorphous insulators on GaN and silicon carbide", "design": {"channel": "4H-SiC", "host": "Dy", "guest": "Al", "share": 0.3, "nitrogen": 0}, "what": "one periodic stack of amorphous Dy₀.₇Al₀.₃O₁.₅ and 4H-SiC(0001), with two interfaces", "formula": "Al12Dy28C120H24O72Si120", "method": "Quenched from the melt with the learned potential PET-MAD, and partly relaxed in r²SCAN (our DFT code) with the channel's inner planes held. The barriers use this stack's line-up, HSE06 edges for the channel, and dielectric-dependent PBE0 edges for the vibrating glass. The channel is two mirrored halves, whose backs are capped with hydrogen and face each other across a gap.", "check_against_measurements": {"summary": "Barriers for holes were compared with 18 photoemission values from three groups, mostly of simple oxides on GaN. A change of insulator within one group's values was 0.63 eV off, against 1.03 eV for predicting no change, but among the metal oxides alone it was hardly better than predicting no change. Barriers for electrons failed the same check (1.6 eV off, no better than no change), and oxynitrides, the interface's own dipole and the other properties are unchecked.", "properties": {"barrier for holes": {"bar": "missed, with an error in a change of 0.63 eV, where 0.5 was allowed and predicting no change gives 1.03", "least_change_taken_as_resolved": "0.65 eV"}}, "failed": {"barrier for electrons": "an error in a change of 1.63 eV, against a bar of 0.50 and 1.60 for predicting no change"}}, "known_limit": "Against 12 measured cases on GaN and SiC, ten of this method's conduction edges were within about 0.8 eV, as often high as low. MgO's was about 3 eV too low, and that of an oxide of Al and Ti 1.5 eV too high. So a change in the barrier for electrons between insulators was no better than predicting none. Where our DFT code holds a lanthanide's 4f shell in the core, it uses pslibrary's PAW files with an added f projector. That projector was set by agreement with VASP, so a repeat in VASP isn't wholly independent.", "caveats": ["The learned potential treated Dy as Y. DFT has Dy with its 4f shell in the core, so the edges leave out any 4f levels.", "By our own rule, a cell is partly crystallised if its cations' strongest Bragg peak is over half a perfect crystal's. Glassy ones have 0.15 to 0.4 of it, and some lie between.", "The hybrid's gaps of these glasses can miss those of real films by about 2 eV either way. Silica's is 9.9 eV against a measured 8.9 (Afanas'ev and Stesmans, 2000), and MgO's barriers on GaN are 2.3 eV for holes and 0.1 for electrons, against a measured 1.2 and 2.8 (Supardan and colleagues, 2019)."], "quench_ps": 13.8, "partly_crystallised": false, "strongest_bragg_peak_of_the_cations": 0.21, "barriers_ev": {"electrons": 0.047, "holes": 2.844}, "r2scan_gap_at_one_k_point_ev": 2.482, "largest_force_left_ev_angstrom": 0.142, "structure_from_learned_potential": {"lattice_angstrom": [[9.228, 5.328, 0.0], [-9.228, 5.328, 0.0], [0.0, 0.0, 45.96]], "sites_fractional": [["Si", 0.9938, 0.5002, 0.5974], ["Si", 0.1687, 0.8334, 0.5987], ["Si", 0.999, 0.9974, 0.5949], ["Si", 0.167, 0.3338, 0.594], ["Si", 0.33, 0.6608, 0.5986], ["Si", 0.3376, 0.1683, 0.5939], ["Si", 0.5026, 0.5014, 0.5981], ["Si", 0.6668, 0.8327, 0.5982], ["Si", 0.5015, 0.9995, 0.5991], ["Si", 0.6625, 0.3292, 0.597], ["Si", 0.8354, 0.6717, 0.5976], ["Si", 0.8384, 0.1697, 0.5975], ["C", 0.1654, 0.6655, 0.5843], ["C", 0.3356, 0.9986, 0.5836], ["C", 0.167, 0.1658, 0.5816], ["C", 0.3354, 0.5004, 0.5831], ["C", 0.4972, 0.8309, 0.5848], ["C", 0.5017, 0.3355, 0.5822], ["C", 0.668, 0.6679, 0.5835], ["C", 0.8333, 0.0001, 0.583], ["C", 0.6673, 0.1647, 0.5839], ["C", 0.829, 0.5, 0.5836], ["C", 0.003, 0.8328, 0.583], ["C", 0.0007, 0.3369, 0.5826], ["Si", 0.1665, 0.6665, 0.5424], ["Si", 0.3339, 0.999, 0.5419], ["Si", 0.1665, 0.1664, 0.5409], ["Si", 0.3343, 0.5008, 0.5417], ["Si", 0.4992, 0.8329, 0.5427], ["Si", 0.5008, 0.3344, 0.5414], ["Si", 0.6669, 0.6669, 0.5422], ["Si", 0.8328, 0.9998, 0.5419], ["Si", 0.6664, 0.1658, 0.5422], ["Si", 0.8323, 0.5, 0.5421], ["Si", 0.0005, 0.8328, 0.5417], ["Si", 0.9997, 0.3341, 0.5415], ["C", 0.1667, 0.5, 0.5279], ["C", 0.3333, 0.8333, 0.5279], ["C", 0.1667, 1.0, 0.5279], ["C", 0.3333, 0.3333, 0.5279], ["C", 0.5, 0.6667, 0.5279], ["C", 0.5, 0.1667, 0.5279], ["C", 0.6667, 0.5, 0.5279], ["C", 0.8333, 0.8333, 0.5279], ["C", 0.6667, 1.0, 0.5279], ["C", 0.8333, 0.3333, 0.5279], ["C", 0.0, 0.6667, 0.5279], ["C", 0.0, 0.1667, 0.5279], ["Si", 0.1667, 0.5, 0.4867], ["Si", 0.3333, 0.8333, 0.4867], ["Si", 0.1667, 1.0, 0.4867], ["Si", 0.3333, 0.3333, 0.4867], ["Si", 0.5, 0.6667, 0.4867], ["Si", 0.5, 0.1667, 0.4867], ["Si", 0.6667, 0.5, 0.4867], ["Si", 0.8333, 0.8333, 0.4867], ["Si", 0.6667, 1.0, 0.4867], ["Si", 0.8333, 0.3333, 0.4867], ["Si", 0.0, 0.6667, 0.4867], ["Si", 0.0, 0.1667, 0.4867], ["C", 0.1667, 0.6667, 0.473], ["C", 0.3333, 0.0, 0.473], ["C", 0.1667, 0.1667, 0.473], ["C", 0.3333, 0.5, 0.473], ["C", 0.5, 0.8333, 0.473], ["C", 0.5, 0.3333, 0.473], ["C", 0.6667, 0.6667, 0.473], ["C", 0.8333, 0.0, 0.473], ["C", 0.6667, 0.1667, 0.473], ["C", 0.8333, 0.5, 0.473], ["C", 0.0, 0.8333, 0.473], ["C", 0.0, 0.3333, 0.473], ["Si", 0.1667, 0.6667, 0.4319], ["Si", 0.3333, 0.0, 0.4319], ["Si", 0.1667, 0.1667, 0.4319], ["Si", 0.3333, 0.5, 0.4319], ["Si", 0.5, 0.8333, 0.4319], ["Si", 0.5, 0.3333, 0.4319], ["Si", 0.6667, 0.6667, 0.4319], ["Si", 0.8333, 0.0, 0.4319], ["Si", 0.6667, 0.1667, 0.4319], ["Si", 0.8333, 0.5, 0.4319], ["Si", 0.0, 0.8333, 0.4319], ["Si", 0.0, 0.3333, 0.4319], ["C", 1.0, 0.5, 0.4183], ["C", 0.1667, 0.8333, 0.4183], ["C", 0.0, 0.0, 0.4183], ["C", 0.1667, 0.3333, 0.4183], ["C", 0.3333, 0.6667, 0.4183], ["C", 0.3333, 0.1667, 0.4183], ["C", 0.5, 0.5, 0.4183], ["C", 0.6667, 0.8333, 0.4183], ["C", 0.5, 1.0, 0.4183], ["C", 0.6667, 0.3333, 0.4183], ["C", 0.8333, 0.6667, 0.4183], ["C", 0.8333, 0.1667, 0.4183], ["Si", 1.0, 0.5, 0.3771], ["Si", 0.1667, 0.8333, 0.3771], ["Si", 0.0, 0.0, 0.3771], ["Si", 0.1667, 0.3333, 0.3771], ["Si", 0.3333, 0.6667, 0.3771], ["Si", 0.3333, 0.1667, 0.3771], ["Si", 0.5, 0.5, 0.3771], ["Si", 0.6667, 0.8333, 0.3771], ["Si", 0.5, 1.0, 0.3771], ["Si", 0.6667, 0.3333, 0.3771], ["Si", 0.8333, 0.6667, 0.3771], ["Si", 0.8333, 0.1667, 0.3771], ["C", 0.1667, 0.6667, 0.3634], ["C", 0.3333, 0.0, 0.3634], ["C", 0.1667, 0.1667, 0.3634], ["C", 0.3333, 0.5, 0.3634], ["C", 0.5, 0.8333, 0.3634], ["C", 0.5, 0.3333, 0.3634], ["C", 0.6667, 0.6667, 0.3634], ["C", 0.8333, 0.0, 0.3634], ["C", 0.6667, 0.1667, 0.3634], ["C", 0.8333, 0.5, 0.3634], ["C", 0.0, 0.8333, 0.3634], ["C", 0.0, 0.3333, 0.3634], ["H", 0.1667, 0.6667, 0.3401], ["H", 0.3333, 0.0, 0.3401], ["H", 0.1667, 0.1667, 0.3401], ["H", 0.3333, 0.5, 0.3401], ["H", 0.5, 0.8333, 0.3401], ["H", 0.5, 0.3333, 0.3401], ["H", 0.6667, 0.6667, 0.3401], ["H", 0.8333, 0.0, 0.3401], ["H", 0.6667, 0.1667, 0.3401], ["H", 0.8333, 0.5, 0.3401], ["H", 0.0, 0.8333, 0.3401], ["H", 0.0, 0.3333, 0.3401], ["Si", 0.9992, 0.5025, 0.9995], ["Si", 0.1663, 0.8363, 0.9989], ["Si", 0.0023, 0.0055, 0.9996], ["Si", 0.1719, 0.3381, 0.9996], ["Si", 0.3353, 0.6694, 0.9984], ["Si", 0.3339, 0.17, 0.0025], ["Si", 0.5032, 0.5053, 0.0005], ["Si", 0.6727, 0.8381, 0.9996], ["Si", 0.499, 0.0015, 0.9984], ["Si", 0.6657, 0.3353, 1.0], ["Si", 0.8318, 0.666, 0.9996], ["Si", 0.8365, 0.1721, 0.9981], ["C", 0.1679, 0.67, 0.0121], ["C", 0.3328, 0.0003, 0.0137], ["C", 0.1673, 0.17, 0.0142], ["C", 0.3359, 0.5049, 0.0134], ["C", 0.5017, 0.836, 0.0123], ["C", 0.5013, 0.3372, 0.0142], ["C", 0.6688, 0.6702, 0.0141], ["C", 0.8365, 0.0063, 0.013], ["C", 0.6673, 0.1678, 0.0122], ["C", 0.833, 0.5004, 0.0137], ["C", 0.0006, 0.8358, 0.0126], ["C", 0.0022, 0.3369, 0.0128], ["Si", 0.167, 0.6674, 0.0542], ["Si", 0.333, 0.9993, 0.0548], ["Si", 0.1663, 0.1671, 0.055], ["Si", 0.3337, 0.5012, 0.0546], ["Si", 0.5002, 0.8337, 0.0541], ["Si", 0.5006, 0.3344, 0.0551], ["Si", 0.6671, 0.6673, 0.0548], ["Si", 0.8339, 0.0014, 0.0544], ["Si", 0.6669, 0.1665, 0.0541], ["Si", 0.8332, 0.4999, 0.0547], ["Si", 0.0003, 0.8338, 0.0543], ["Si", 0.0001, 0.3337, 0.0543], ["C", 0.1667, 0.5, 0.0684], ["C", 0.3333, 0.8333, 0.0684], ["C", 0.1667, 1.0, 0.0684], ["C", 0.3333, 0.3333, 0.0684], ["C", 0.5, 0.6667, 0.0684], ["C", 0.5, 0.1667, 0.0684], ["C", 0.6667, 0.5, 0.0684], ["C", 0.8333, 0.8333, 0.0684], ["C", 0.6667, 1.0, 0.0684], ["C", 0.8333, 0.3333, 0.0684], ["C", 0.0, 0.6667, 0.0684], ["C", 0.0, 0.1667, 0.0684], ["Si", 0.1667, 0.5, 0.1096], ["Si", 0.3333, 0.8333, 0.1096], ["Si", 0.1667, 1.0, 0.1096], ["Si", 0.3333, 0.3333, 0.1096], ["Si", 0.5, 0.6667, 0.1096], ["Si", 0.5, 0.1667, 0.1096], ["Si", 0.6667, 0.5, 0.1096], ["Si", 0.8333, 0.8333, 0.1096], ["Si", 0.6667, 1.0, 0.1096], ["Si", 0.8333, 0.3333, 0.1096], ["Si", 0.0, 0.6667, 0.1096], ["Si", 0.0, 0.1667, 0.1096], ["C", 0.1667, 0.6667, 0.1233], ["C", 0.3333, 0.0, 0.1233], ["C", 0.1667, 0.1667, 0.1233], ["C", 0.3333, 0.5, 0.1233], ["C", 0.5, 0.8333, 0.1233], ["C", 0.5, 0.3333, 0.1233], ["C", 0.6667, 0.6667, 0.1233], ["C", 0.8333, 0.0, 0.1233], ["C", 0.6667, 0.1667, 0.1233], ["C", 0.8333, 0.5, 0.1233], ["C", 0.0, 0.8333, 0.1233], ["C", 0.0, 0.3333, 0.1233], ["Si", 0.1667, 0.6667, 0.1644], ["Si", 0.3333, 0.0, 0.1644], ["Si", 0.1667, 0.1667, 0.1644], ["Si", 0.3333, 0.5, 0.1644], ["Si", 0.5, 0.8333, 0.1644], ["Si", 0.5, 0.3333, 0.1644], ["Si", 0.6667, 0.6667, 0.1644], ["Si", 0.8333, 0.0, 0.1644], ["Si", 0.6667, 0.1667, 0.1644], ["Si", 0.8333, 0.5, 0.1644], ["Si", 0.0, 0.8333, 0.1644], ["Si", 0.0, 0.3333, 0.1644], ["C", 1.0, 0.5, 0.1779], ["C", 0.1667, 0.8333, 0.1779], ["C", 0.0, 0.0, 0.1779], ["C", 0.1667, 0.3333, 0.1779], ["C", 0.3333, 0.6667, 0.1779], ["C", 0.3333, 0.1667, 0.1779], ["C", 0.5, 0.5, 0.1779], ["C", 0.6667, 0.8333, 0.1779], ["C", 0.5, 1.0, 0.1779], ["C", 0.6667, 0.3333, 0.1779], ["C", 0.8333, 0.6667, 0.1779], ["C", 0.8333, 0.1667, 0.1779], ["Si", 1.0, 0.5, 0.2191], ["Si", 0.1667, 0.8333, 0.2191], ["Si", 0.0, 0.0, 0.2191], ["Si", 0.1667, 0.3333, 0.2191], ["Si", 0.3333, 0.6667, 0.2191], ["Si", 0.3333, 0.1667, 0.2191], ["Si", 0.5, 0.5, 0.2191], ["Si", 0.6667, 0.8333, 0.2191], ["Si", 0.5, 1.0, 0.2191], ["Si", 0.6667, 0.3333, 0.2191], ["Si", 0.8333, 0.6667, 0.2191], ["Si", 0.8333, 0.1667, 0.2191], ["C", 0.1667, 0.6667, 0.2329], ["C", 0.3333, 0.0, 0.2329], ["C", 0.1667, 0.1667, 0.2329], ["C", 0.3333, 0.5, 0.2329], ["C", 0.5, 0.8333, 0.2329], ["C", 0.5, 0.3333, 0.2329], ["C", 0.6667, 0.6667, 0.2329], ["C", 0.8333, 0.0, 0.2329], ["C", 0.6667, 0.1667, 0.2329], ["C", 0.8333, 0.5, 0.2329], ["C", 0.0, 0.8333, 0.2329], ["C", 0.0, 0.3333, 0.2329], ["H", 0.1667, 0.6667, 0.2561], ["H", 0.3333, 0.0, 0.2561], ["H", 0.1667, 0.1667, 0.2561], ["H", 0.3333, 0.5, 0.2561], ["H", 0.5, 0.8333, 0.2561], ["H", 0.5, 0.3333, 0.2561], ["H", 0.6667, 0.6667, 0.2561], ["H", 0.8333, 0.0, 0.2561], ["H", 0.6667, 0.1667, 0.2561], ["H", 0.8333, 0.5, 0.2561], ["H", 0.0, 0.8333, 0.2561], ["H", 0.0, 0.3333, 0.2561], ["O", 0.5346, 0.6023, 0.8548], ["Dy", 0.4892, 0.3325, 0.9346], ["Dy", 0.5277, 0.6877, 0.936], ["O", 0.8539, 0.0142, 0.6992], ["Dy", 0.0277, 0.2001, 0.9342], ["O", 0.7302, 0.7742, 0.9049], ["O", 0.5067, 0.5081, 0.9647], ["Dy", 0.1704, 0.7055, 0.7955], ["O", 0.6678, 0.8374, 0.6333], ["O", 0.2948, 0.9548, 0.6925], ["O", 0.8701, 0.9552, 0.7717], ["O", 0.2632, 0.4054, 0.6875], ["Al", 0.1692, 0.3855, 0.7779], ["Dy", 0.1149, 0.4533, 0.6616], ["Dy", 0.8017, 0.9629, 0.8726], ["O", 0.4086, 0.1616, 0.7394], ["O", 0.5553, 0.335, 0.7862], ["Dy", 0.6544, 0.2003, 0.861], ["O", 0.6545, 0.617, 0.7984], ["O", 0.9601, 0.3423, 0.7034], ["O", 0.3588, 0.4765, 0.7845], ["O", 0.0046, 0.0133, 0.9637], ["Dy", 0.8063, 0.1238, 0.7926], ["Dy", 0.157, 0.6269, 0.9299], ["O", 0.8844, 0.7149, 0.853], ["O", 0.1039, 0.2343, 0.7542], ["O", 0.656, 0.1668, 0.69], ["Al", 0.2646, 0.9875, 0.7289], ["O", 0.6458, 0.3176, 0.6327], ["O", 0.7435, 0.1121, 0.7471], ["O", 0.151, 0.047, 0.7914], ["Al", 0.1361, 0.1459, 0.8206], ["O", 0.5637, 0.0504, 0.805], ["O", 0.3481, 0.6796, 0.892], ["O", 0.5742, 0.4103, 0.6876], ["Dy", 0.7167, 0.0136, 0.6626], ["O", 0.2141, 0.8536, 0.8677], ["O", 0.1804, 0.3369, 0.9644], ["O", 0.2439, 0.3941, 0.8603], ["O", 0.3343, 0.1743, 0.6298], ["Al", 0.0315, 0.6989, 0.8669], ["O", 0.3431, 0.0941, 0.9144], ["O", 0.366, 0.7713, 0.8277], ["O", 0.0549, 0.577, 0.8452], ["O", 0.5412, 0.7962, 0.7768], ["O", 0.5062, 0.5044, 0.6333], ["Dy", 0.2003, 0.0532, 0.8768], ["Al", 0.3676, 0.8206, 0.8652], ["O", 0.3352, 0.6684, 0.9619], ["Dy", 0.0445, 0.8665, 0.6682], ["O", 0.2615, 0.8812, 0.7607], ["Al", 0.3837, 0.5398, 0.8779], ["Dy", 0.6835, 0.884, 0.7311], ["O", 0.6401, 0.4011, 0.8443], ["O", 0.1843, 0.6316, 0.6915], ["O", 0.8304, 0.6622, 0.9646], ["Dy", 0.0815, 0.1995, 0.7068], ["Dy", 0.4774, 0.1808, 0.6674], ["O", 0.478, 0.0009, 0.9628], ["Dy", 0.0215, 0.5629, 0.7241], ["Al", 0.5301, 0.6262, 0.7732], ["O", 0.8252, 0.2938, 0.8246], ["Dy", 0.578, 0.3946, 0.7363], ["O", 0.1756, 0.8362, 0.6348], ["Al", 0.053, 0.048, 0.761], ["Al", 0.5388, 0.8733, 0.8112], ["O", 0.3372, 0.1652, 0.9667], ["Dy", 0.7912, 0.5035, 0.6603], ["Dy", 0.7775, 0.4612, 0.8055], ["O", 0.1137, 0.5131, 0.7698], ["O", 0.1657, 0.3192, 0.6301], ["Dy", 0.861, 0.8126, 0.8097], ["O", 0.1009, 0.9952, 0.7295], ["O", 0.8541, 0.179, 0.6327], ["O", 0.3074, 0.1862, 0.8361], ["O", 0.8474, 0.1881, 0.9616], ["O", 0.1752, 0.8487, 0.9611], ["O", 0.0184, 0.0066, 0.6308], ["Dy", 0.8235, 0.3493, 0.9327], ["O", 0.0172, 0.0323, 0.9031], ["O", 0.1719, 0.1122, 0.6768], ["Dy", 0.9245, 0.8256, 0.9331], ["O", 0.0042, 0.0208, 0.8442], ["O", 0.8356, 0.1812, 0.8818], ["O", 0.9916, 0.6749, 0.9052], ["O", 0.6664, 0.3562, 0.9025], ["Dy", 0.6921, 0.5661, 0.8795], ["Dy", 0.3493, 0.8115, 0.6679], ["O", 0.9952, 0.5069, 0.9636], ["O", 0.8508, 0.688, 0.6336], ["O", 0.4634, 0.4896, 0.9069], ["O", 0.5816, 0.6149, 0.7373], ["O", 0.5377, 0.9714, 0.8709], ["O", 0.6834, 0.8391, 0.9644], ["O", 0.5014, 0.0021, 0.636], ["O", 0.7838, 0.396, 0.7374], ["O", 0.9327, 0.6596, 0.6935], ["O", 0.7176, 0.9267, 0.8257], ["Al", 0.3317, 0.0141, 0.9488], ["O", 0.538, 0.8064, 0.6909], ["Dy", 0.4017, 0.1017, 0.7859], ["Dy", 0.0288, 0.3684, 0.8568], ["Dy", 0.4592, 0.4236, 0.8235], ["O", 0.0787, 0.2717, 0.8099], ["O", 0.3136, 0.6401, 0.6348], ["O", 0.0433, 0.4094, 0.9111], ["Dy", 0.4801, 0.5622, 0.6764], ["Al", 0.7782, 0.2411, 0.7193], ["Al", 0.1755, 0.1688, 0.6419], ["O", 0.9748, 0.4963, 0.6332], ["O", 0.9569, 0.6791, 0.7933], ["O", 0.6597, 0.3355, 0.9641]]}, "structure_after_r2scan": {"lattice_angstrom": [[9.228, 5.328, 0.0], [-9.228, 5.328, 0.0], [0.0, 0.0, 45.96]], "sites_fractional": [["Si", 0.9943, 0.4991, 0.5969], ["Si", 0.1692, 0.8319, 0.5979], ["Si", 0.9988, 0.9959, 0.5947], ["Si", 0.1675, 0.3316, 0.5937], ["Si", 0.3292, 0.6586, 0.5978], ["Si", 0.3374, 0.1667, 0.5938], ["Si", 0.5023, 0.4998, 0.5977], ["Si", 0.6659, 0.8309, 0.5976], ["Si", 0.5018, 0.9984, 0.5986], ["Si", 0.6622, 0.3275, 0.5967], ["Si", 0.8351, 0.6704, 0.5973], ["Si", 0.839, 0.1688, 0.5971], ["C", 0.1652, 0.6642, 0.5838], ["C", 0.3358, 0.998, 0.5833], ["C", 0.1671, 0.164, 0.5815], ["C", 0.3353, 0.4985, 0.5828], ["C", 0.4968, 0.8295, 0.5845], ["C", 0.5013, 0.3339, 0.5822], ["C", 0.6679, 0.6666, 0.5834], ["C", 0.8332, 0.9988, 0.5829], ["C", 0.6679, 0.1638, 0.5837], ["C", 0.829, 0.4988, 0.5836], ["C", 0.0027, 0.8315, 0.5828], ["C", 0.0016, 0.3358, 0.5825], ["Si", 0.1664, 0.6662, 0.5422], ["Si", 0.334, 0.999, 0.5418], ["Si", 0.1666, 0.1661, 0.5408], ["Si", 0.3342, 0.5004, 0.5416], ["Si", 0.499, 0.8326, 0.5425], ["Si", 0.5007, 0.3341, 0.5414], ["Si", 0.6669, 0.6665, 0.5421], ["Si", 0.8328, 0.9995, 0.5418], ["Si", 0.6665, 0.1656, 0.5421], ["Si", 0.8321, 0.4998, 0.542], ["Si", 0.0004, 0.8325, 0.5416], ["Si", 1.0, 0.3341, 0.5415], ["C", 0.1667, 0.5, 0.5279], ["C", 0.3333, 0.8333, 0.5279], ["C", 0.1667, 1.0, 0.5279], ["C", 0.3333, 0.3333, 0.5279], ["C", 0.5, 0.6667, 0.5279], ["C", 0.5, 0.1667, 0.5279], ["C", 0.6667, 0.5, 0.5279], ["C", 0.8333, 0.8333, 0.5279], ["C", 0.6667, 1.0, 0.5279], ["C", 0.8333, 0.3333, 0.5279], ["C", 0.0, 0.6667, 0.5279], ["C", 0.0, 0.1667, 0.5279], ["Si", 0.1667, 0.5, 0.4867], ["Si", 0.3333, 0.8333, 0.4867], ["Si", 0.1667, 1.0, 0.4867], ["Si", 0.3333, 0.3333, 0.4867], ["Si", 0.5, 0.6667, 0.4867], ["Si", 0.5, 0.1667, 0.4867], ["Si", 0.6667, 0.5, 0.4867], ["Si", 0.8333, 0.8333, 0.4867], ["Si", 0.6667, 1.0, 0.4867], ["Si", 0.8333, 0.3333, 0.4867], ["Si", 0.0, 0.6667, 0.4867], ["Si", 0.0, 0.1667, 0.4867], ["C", 0.1667, 0.6667, 0.473], ["C", 0.3333, 0.0, 0.473], ["C", 0.1667, 0.1667, 0.473], ["C", 0.3333, 0.5, 0.473], ["C", 0.5, 0.8333, 0.473], ["C", 0.5, 0.3333, 0.473], ["C", 0.6667, 0.6667, 0.473], ["C", 0.8333, 0.0, 0.473], ["C", 0.6667, 0.1667, 0.473], ["C", 0.8333, 0.5, 0.473], ["C", 0.0, 0.8333, 0.473], ["C", 0.0, 0.3333, 0.473], ["Si", 0.1667, 0.6667, 0.4319], ["Si", 0.3333, 0.0, 0.4319], ["Si", 0.1667, 0.1667, 0.4319], ["Si", 0.3333, 0.5, 0.4319], ["Si", 0.5, 0.8333, 0.4319], ["Si", 0.5, 0.3333, 0.4319], ["Si", 0.6667, 0.6667, 0.4319], ["Si", 0.8333, 0.0, 0.4319], ["Si", 0.6667, 0.1667, 0.4319], ["Si", 0.8333, 0.5, 0.4319], ["Si", 0.0, 0.8333, 0.4319], ["Si", 0.0, 0.3333, 0.4319], ["C", 1.0, 0.5, 0.4183], ["C", 0.1667, 0.8333, 0.4183], ["C", 0.0, 0.0, 0.4183], ["C", 0.1667, 0.3333, 0.4183], ["C", 0.3333, 0.6667, 0.4183], ["C", 0.3333, 0.1667, 0.4183], ["C", 0.5, 0.5, 0.4183], ["C", 0.6667, 0.8333, 0.4183], ["C", 0.5, 1.0, 0.4183], ["C", 0.6667, 0.3333, 0.4183], ["C", 0.8333, 0.6667, 0.4183], ["C", 0.8333, 0.1667, 0.4183], ["Si", 1.0, 0.5, 0.3771], ["Si", 0.1667, 0.8333, 0.3771], ["Si", 0.0, 0.0, 0.3771], ["Si", 0.1667, 0.3333, 0.3771], ["Si", 0.3333, 0.6667, 0.3771], ["Si", 0.3333, 0.1667, 0.3771], ["Si", 0.5, 0.5, 0.3771], ["Si", 0.6667, 0.8333, 0.3771], ["Si", 0.5, 1.0, 0.3771], ["Si", 0.6667, 0.3333, 0.3771], ["Si", 0.8333, 0.6667, 0.3771], ["Si", 0.8333, 0.1667, 0.3771], ["C", 0.1667, 0.6667, 0.3634], ["C", 0.3333, 0.0, 0.3634], ["C", 0.1667, 0.1667, 0.3634], ["C", 0.3333, 0.5, 0.3634], ["C", 0.5, 0.8333, 0.3634], ["C", 0.5, 0.3333, 0.3634], ["C", 0.6667, 0.6667, 0.3634], ["C", 0.8333, 0.0, 0.3634], ["C", 0.6667, 0.1667, 0.3634], ["C", 0.8333, 0.5, 0.3634], ["C", 0.0, 0.8333, 0.3634], ["C", 0.0, 0.3333, 0.3634], ["H", 0.1667, 0.6667, 0.3401], ["H", 0.3333, 0.0, 0.3401], ["H", 0.1667, 0.1667, 0.3401], ["H", 0.3333, 0.5, 0.3401], ["H", 0.5, 0.8333, 0.3401], ["H", 0.5, 0.3333, 0.3401], ["H", 0.6667, 0.6667, 0.3401], ["H", 0.8333, 0.0, 0.3401], ["H", 0.6667, 0.1667, 0.3401], ["H", 0.8333, 0.5, 0.3401], ["H", 0.0, 0.8333, 0.3401], ["H", 0.0, 0.3333, 0.3401], ["Si", 0.9974, 0.5006, 0.9999], ["Si", 0.164, 0.8338, 0.9991], ["Si", 0.9997, 0.0029, 0.9993], ["Si", 0.1693, 0.3356, 0.999], ["Si", 0.3335, 0.6676, 0.9982], ["Si", 0.3312, 0.1673, 0.0026], ["Si", 0.5008, 0.503, 0.0007], ["Si", 0.6702, 0.8357, 0.9996], ["Si", 0.4978, 0.9999, 0.9986], ["Si", 0.6635, 0.3336, 0.0007], ["Si", 0.8288, 0.6632, 0.9998], ["Si", 0.8347, 0.1691, 0.9983], ["C", 0.1665, 0.6682, 0.0121], ["C", 0.3311, 0.9984, 0.0138], ["C", 0.1652, 0.1679, 0.0139], ["C", 0.3333, 0.5026, 0.0131], ["C", 0.5, 0.8343, 0.0122], ["C", 0.4987, 0.3348, 0.0143], ["C", 0.6666, 0.6681, 0.0142], ["C", 0.8344, 0.0037, 0.013], ["C", 0.6661, 0.1662, 0.0123], ["C", 0.8315, 0.4988, 0.0139], ["C", 0.9985, 0.8337, 0.0125], ["C", 0.0008, 0.335, 0.0127], ["Si", 0.1669, 0.6671, 0.0542], ["Si", 0.3326, 0.9989, 0.0548], ["Si", 0.1658, 0.1668, 0.0549], ["Si", 0.3332, 0.5007, 0.0544], ["Si", 0.4998, 0.8333, 0.054], ["Si", 0.5, 0.334, 0.0552], ["Si", 0.6666, 0.6669, 0.0548], ["Si", 0.8336, 0.001, 0.0544], ["Si", 0.6668, 0.1661, 0.0542], ["Si", 0.8329, 0.4996, 0.0548], ["Si", 0.9999, 0.8335, 0.0543], ["Si", 1.0, 0.3333, 0.0542], ["C", 0.1667, 0.5, 0.0684], ["C", 0.3333, 0.8333, 0.0684], ["C", 0.1667, 1.0, 0.0684], ["C", 0.3333, 0.3333, 0.0684], ["C", 0.5, 0.6667, 0.0684], ["C", 0.5, 0.1667, 0.0684], ["C", 0.6667, 0.5, 0.0684], ["C", 0.8333, 0.8333, 0.0684], ["C", 0.6667, 1.0, 0.0684], ["C", 0.8333, 0.3333, 0.0684], ["C", 0.0, 0.6667, 0.0684], ["C", 0.0, 0.1667, 0.0684], ["Si", 0.1667, 0.5, 0.1096], ["Si", 0.3333, 0.8333, 0.1096], ["Si", 0.1667, 1.0, 0.1096], ["Si", 0.3333, 0.3333, 0.1096], ["Si", 0.5, 0.6667, 0.1096], ["Si", 0.5, 0.1667, 0.1096], ["Si", 0.6667, 0.5, 0.1096], ["Si", 0.8333, 0.8333, 0.1096], ["Si", 0.6667, 1.0, 0.1096], ["Si", 0.8333, 0.3333, 0.1096], ["Si", 0.0, 0.6667, 0.1096], ["Si", 0.0, 0.1667, 0.1096], ["C", 0.1667, 0.6667, 0.1233], ["C", 0.3333, 0.0, 0.1233], ["C", 0.1667, 0.1667, 0.1233], ["C", 0.3333, 0.5, 0.1233], ["C", 0.5, 0.8333, 0.1233], ["C", 0.5, 0.3333, 0.1233], ["C", 0.6667, 0.6667, 0.1233], ["C", 0.8333, 0.0, 0.1233], ["C", 0.6667, 0.1667, 0.1233], ["C", 0.8333, 0.5, 0.1233], ["C", 0.0, 0.8333, 0.1233], ["C", 0.0, 0.3333, 0.1233], ["Si", 0.1667, 0.6667, 0.1644], ["Si", 0.3333, 0.0, 0.1644], ["Si", 0.1667, 0.1667, 0.1644], ["Si", 0.3333, 0.5, 0.1644], ["Si", 0.5, 0.8333, 0.1644], ["Si", 0.5, 0.3333, 0.1644], ["Si", 0.6667, 0.6667, 0.1644], ["Si", 0.8333, 0.0, 0.1644], ["Si", 0.6667, 0.1667, 0.1644], ["Si", 0.8333, 0.5, 0.1644], ["Si", 0.0, 0.8333, 0.1644], ["Si", 0.0, 0.3333, 0.1644], ["C", 1.0, 0.5, 0.1779], ["C", 0.1667, 0.8333, 0.1779], ["C", 0.0, 0.0, 0.1779], ["C", 0.1667, 0.3333, 0.1779], ["C", 0.3333, 0.6667, 0.1779], ["C", 0.3333, 0.1667, 0.1779], ["C", 0.5, 0.5, 0.1779], ["C", 0.6667, 0.8333, 0.1779], ["C", 0.5, 1.0, 0.1779], ["C", 0.6667, 0.3333, 0.1779], ["C", 0.8333, 0.6667, 0.1779], ["C", 0.8333, 0.1667, 0.1779], ["Si", 1.0, 0.5, 0.2191], ["Si", 0.1667, 0.8333, 0.2191], ["Si", 0.0, 0.0, 0.2191], ["Si", 0.1667, 0.3333, 0.2191], ["Si", 0.3333, 0.6667, 0.2191], ["Si", 0.3333, 0.1667, 0.2191], ["Si", 0.5, 0.5, 0.2191], ["Si", 0.6667, 0.8333, 0.2191], ["Si", 0.5, 1.0, 0.2191], ["Si", 0.6667, 0.3333, 0.2191], ["Si", 0.8333, 0.6667, 0.2191], ["Si", 0.8333, 0.1667, 0.2191], ["C", 0.1667, 0.6667, 0.2329], ["C", 0.3333, 0.0, 0.2329], ["C", 0.1667, 0.1667, 0.2329], ["C", 0.3333, 0.5, 0.2329], ["C", 0.5, 0.8333, 0.2329], ["C", 0.5, 0.3333, 0.2329], ["C", 0.6667, 0.6667, 0.2329], ["C", 0.8333, 0.0, 0.2329], ["C", 0.6667, 0.1667, 0.2329], ["C", 0.8333, 0.5, 0.2329], ["C", 0.0, 0.8333, 0.2329], ["C", 0.0, 0.3333, 0.2329], ["H", 0.1667, 0.6667, 0.2561], ["H", 0.3333, 0.0, 0.2561], ["H", 0.1667, 0.1667, 0.2561], ["H", 0.3333, 0.5, 0.2561], ["H", 0.5, 0.8333, 0.2561], ["H", 0.5, 0.3333, 0.2561], ["H", 0.6667, 0.6667, 0.2561], ["H", 0.8333, 0.0, 0.2561], ["H", 0.6667, 0.1667, 0.2561], ["H", 0.8333, 0.5, 0.2561], ["H", 0.0, 0.8333, 0.2561], ["H", 0.0, 0.3333, 0.2561], ["O", 0.5064, 0.561, 0.8537], ["Dy", 0.4842, 0.3251, 0.9358], ["Dy", 0.5252, 0.6813, 0.9364], ["O", 0.8534, 0.0054, 0.6978], ["Dy", 0.0242, 0.1918, 0.9333], ["O", 0.7288, 0.763, 0.9054], ["O", 0.5033, 0.5044, 0.9649], ["Dy", 0.1905, 0.7172, 0.7914], ["O", 0.6655, 0.8339, 0.6327], ["O", 0.2946, 0.9517, 0.6907], ["O", 0.8932, 0.9606, 0.7749], ["O", 0.264, 0.3963, 0.6865], ["Al", 0.1795, 0.3867, 0.7784], ["Dy", 0.1142, 0.4454, 0.6603], ["Dy", 0.8253, 0.9452, 0.8723], ["O", 0.4229, 0.1649, 0.7366], ["O", 0.5855, 0.3294, 0.7851], ["Dy", 0.6526, 0.188, 0.8635], ["O", 0.6616, 0.6138, 0.796], ["O", 0.9624, 0.3331, 0.7013], ["O", 0.3712, 0.4687, 0.7815], ["O", 0.0008, 0.0092, 0.9634], ["Dy", 0.7992, 0.1007, 0.792], ["Dy", 0.1501, 0.6163, 0.9299], ["O", 0.872, 0.7197, 0.8556], ["O", 0.1031, 0.2369, 0.7544], ["O", 0.6561, 0.1576, 0.6889], ["Al", 0.2716, 0.9928, 0.7266], ["O", 0.6465, 0.3158, 0.6324], ["O", 0.7451, 0.1028, 0.7456], ["O", 0.1942, 0.0802, 0.7903], ["Al", 0.1566, 0.1546, 0.8216], ["O", 0.5622, 0.0277, 0.8026], ["O", 0.3322, 0.6594, 0.8895], ["O", 0.5792, 0.4085, 0.6871], ["Dy", 0.7185, 0.0114, 0.6614], ["O", 0.194, 0.8315, 0.8648], ["O", 0.1749, 0.3325, 0.9636], ["O", 0.2093, 0.345, 0.8724], ["O", 0.3336, 0.1702, 0.6298], ["Al", 0.0116, 0.6857, 0.8681], ["O", 0.3416, 0.0862, 0.9149], ["O", 0.3589, 0.7531, 0.8267], ["O", 0.9965, 0.5366, 0.8489], ["O", 0.5457, 0.79, 0.7758], ["O", 0.5057, 0.5011, 0.633], ["Dy", 0.2082, 0.0466, 0.8765], ["Al", 0.3487, 0.8021, 0.8639], ["O", 0.3329, 0.666, 0.9617], ["Dy", 0.0468, 0.8622, 0.6666], ["O", 0.2713, 0.8833, 0.7573], ["Al", 0.3644, 0.5085, 0.8791], ["Dy", 0.6795, 0.875, 0.7284], ["O", 0.655, 0.3974, 0.8442], ["O", 0.1895, 0.6242, 0.6905], ["O", 0.824, 0.6545, 0.9647], ["Dy", 0.0803, 0.1925, 0.707], ["Dy", 0.4809, 0.1785, 0.6667], ["O", 0.4775, 0.0, 0.963], ["Dy", 0.0266, 0.5536, 0.7227], ["Al", 0.5378, 0.6231, 0.7712], ["O", 0.8253, 0.2651, 0.8249], ["Dy", 0.594, 0.3981, 0.7359], ["O", 0.1776, 0.833, 0.6339], ["Al", 0.0729, 0.0594, 0.7627], ["Al", 0.5368, 0.8543, 0.8115], ["O", 0.332, 0.1594, 0.9668], ["Dy", 0.7953, 0.5008, 0.6596], ["Dy", 0.8136, 0.4549, 0.8104], ["O", 0.123, 0.5148, 0.7695], ["O", 0.167, 0.315, 0.6297], ["Dy", 0.8639, 0.8029, 0.8098], ["O", 0.1121, 0.0048, 0.7303], ["O", 0.8559, 0.179, 0.6323], ["O", 0.3227, 0.1936, 0.8389], ["O", 0.8455, 0.1821, 0.9616], ["O", 0.1713, 0.8443, 0.9612], ["O", 0.0186, 0.0038, 0.6305], ["Dy", 0.8178, 0.3431, 0.9348], ["O", 0.0193, 0.018, 0.9024], ["O", 0.1684, 0.1046, 0.6767], ["Dy", 0.9262, 0.8174, 0.9338], ["O", 0.0165, 0.015, 0.8414], ["O", 0.8273, 0.1516, 0.882], ["O", 0.9897, 0.6704, 0.9068], ["O", 0.6599, 0.3452, 0.9031], ["Dy", 0.676, 0.5502, 0.8802], ["Dy", 0.3505, 0.8069, 0.6665], ["O", 0.9918, 0.504, 0.964], ["O", 0.8511, 0.6852, 0.6335], ["O", 0.4653, 0.4844, 0.9076], ["O", 0.5914, 0.617, 0.7351], ["O", 0.4985, 0.97, 0.8695], ["O", 0.6792, 0.8345, 0.9644], ["O", 0.5028, 0.0005, 0.6354], ["O", 0.7919, 0.3911, 0.7338], ["O", 0.9405, 0.6559, 0.693], ["O", 0.7124, 0.9055, 0.8266], ["Al", 0.3287, 0.0087, 0.9494], ["O", 0.538, 0.8028, 0.69], ["Dy", 0.423, 0.1014, 0.7826], ["Dy", 0.0154, 0.3462, 0.8603], ["Dy", 0.4823, 0.4121, 0.8192], ["O", 0.1089, 0.2873, 0.8119], ["O", 0.31, 0.6351, 0.6339], ["O", 0.0246, 0.3987, 0.9116], ["Dy", 0.4807, 0.5546, 0.6763], ["Al", 0.7806, 0.2323, 0.7177], ["Al", 0.1758, 0.1652, 0.6421], ["O", 0.976, 0.4951, 0.6328], ["O", 0.9761, 0.682, 0.796], ["O", 0.6546, 0.3327, 0.9649]]}, "definitions": "The barrier for holes is the channel's valence edge less the insulator's, and that for electrons is the insulator's conduction edge less the channel's. By our own rule, the glass's valence edge passes over one filled level for every 20 anions, which in oxides usually puts it 0.2 to 0.7 eV under the highest, and with nitrogen can put it further. Its conduction edge passes over up to as many empty levels that are spread over fewer than ten atoms.", "run_times": ["r²SCAN and HSE06 on the channel's crystal in our DFT code (8 atoms): 8 s on 16 vCPUs (Intel Xeon).", "melt, quench and vibrations of the glass with PET-MAD, 6 runs (100 atoms): 2,122 to 2,897 s each on 4 vCPUs (AMD EPYC).", "r²SCAN relaxation of the glass in our DFT code, 6 runs (100 atoms): 100 to 454 s each on 16 vCPUs (AMD EPYC, Intel Xeon).", "levels of the glass in our DFT code, once with HSE06 and twice with dielectric-dependent PBE0, 6 runs (100 atoms): 165 to 415 s each on 16 vCPUs (AMD EPYC, Intel Xeon).", "melt and quench of the insulator on the channel with PET-MAD, 10 runs (280 atoms): 1,299 to 1,603 s each on 16 vCPUs (AMD EPYC).", "r²SCAN relaxation of the stack in our DFT code, 10 runs (376 atoms): 201 to 516 s each on 16 vCPUs (AMD EPYC, Intel Xeon)."]}